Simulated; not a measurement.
{"formula": "PbTe", "space_group": "Fm-3m", "property": "an insulator's gap, onset of absorption and refractive index, with and without spin–orbit coupling", "method": {"name": "an absorption spectrum with spin–orbit coupling, starting from the crystal as relaxed in r²SCAN+rVV10", "program": "dft", "settings": {"gap": "HSE06", "wavelength": 589, "thickness": 500}, "run_in": "r²SCAN with spin–orbit coupling", "in_general": "Direct transitions are summed as independent particles on r²SCAN's bands, with spin–orbit coupling and without it. Both spectra get the shift that would give the plain one the chosen gap. Excitons, local fields and phonons are left out. With HSE06's gap, it missed various papers' measurements by 0.4 eV on average, mostly too low, for 15 gaps of Tl, Pb and Bi compounds, and by +4% for eight indices. The DFT code gives the band edges and the shifted dielectric function. By standard formulas, our own scripts work out the absorption, the indices and a film's limiting efficiency under the ASTM G173 spectrum, from NREL."}, "notes": ["Optical spectrum by independent particles, in the DFT code with r²SCAN and spin–orbit coupling, on the structure that r²SCAN+rVV10 relaxed, without excitons, local fields or phonons. Each transition is smeared by 0.1 eV, which limits how well an onset is placed."], "caution": "Some of these results are doubtful; see the notes after them.", "values": {"band_gap_with_spin–orbit_coupling_in_eV": null, "excess_of_the_least_direct_gap_over_the_band_gap_with_spin–orbit_coupling_in_eV": null, "photon_energy_at_which_absorption_reaches_1_per_μm_with_spin–orbit_coupling_in_eV": null, "height_of_the_onset_of_absorption_above_the_band_gap_with_spin–orbit_coupling_in_eV": null, "spread_of_the_onset_of_absorption_between_polarisations_with_spin–orbit_coupling_in_eV": null, "absorption_coefficient_at_589_nm_with_spin–orbit_coupling_in_per_μm": null, "limiting_solar_efficiency_of_a_film_500_nm_thick_with_spin–orbit_coupling_in_%": null, "refractive_index_at_589_nm_with_spin–orbit_coupling": null, "refractive_index_at_589_nm_if_that_lies_below_the_direct_gap_with_spin–orbit_coupling": null, "long-wave_refractive_index_by_independent_particles_with_spin–orbit_coupling": null, "electronic_permittivity_by_independent_particles_with_spin–orbit_coupling": null, "birefringence_at_589_nm_with_spin–orbit_coupling": null, "birefringence_at_589_nm_if_that_lies_below_the_direct_gap_with_spin–orbit_coupling": null, "long-wave_birefringence_by_independent_particles_with_spin–orbit_coupling": null, "Abbe_number_with_spin–orbit_coupling": null}, "structure": {"cell": {"a": 6.492}, "sites": [["Pb", "4a", 0, 0, 0], ["Te", "4b", 0.5, 0.5, 0.5]], "relaxed_in": "r²SCAN+rVV10", "starting_structure": "a measured one from the Crystallography Open Database"}, "notes_on_the_results": {"notes": ["Every transition is moved up by 0.10 eV, which without the coupling would make the least direct gap the same as in HSE06, 1.15 eV. The coupling narrows r²SCAN's least direct gap by 0.95 eV, to 0.10 eV, which the shift makes 0.20 eV. It narrows r²SCAN's band gap by 0.95 eV, and the same change turns HSE06's 1.15 eV into 0.20 eV.", "Averaged over polarisations, absorption reaches 1 per μm (10⁴ cm⁻¹) at 0.20 eV, which is at the band gap of 0.20 eV, and 10 per μm at 0.88 eV. At 589 nm (2.10 eV) it is 115 per μm.", "Up to 7 eV, the mean ε₂ has peaks of 57 at 2.1 eV and 4.5 at 6.4 eV.", "With the ions held, the mean permittivity is 47.41 in the static limit, for a long-wave index of 6.89. At 589 nm the refractive index is 5.78. That photon's energy lies above the direct gap, so the index there is the real part of a complex one, and can change fast with the wavelength. The index doesn't rise from 656 nm to 486, where it is 6.22 and 2.48, so it has no Abbe number.", "Sunlight (AM1.5G) offers 69.0 mA/cm² above the band gap of 0.20 eV, of which a film 500 nm thick on a mirror, with no reflection at its front, absorbs 68.7. With only the radiative loss of a perfect absorber with that gap, the film's efficiency would be 1.5%.", "Without the coupling, by the same functional and shift, absorption would reach 1 per μm at 1.37 eV, which is 0.22 eV above its band gap of 1.15 eV; at 589 nm the absorption would be 73 per μm and the index 8.03; the film's efficiency would be 28.1%.", "The shift exceeds the unshifted direct gap with the coupling, so the strength of the absorption near the edge is uncertain. With the coupling the unshifted direct gap is under 0.15 eV. In this sum one k-point at so narrow a gap stands for its whole cell of the mesh, or is missed, so the absorption near the edge and the permittivity can be out several times over.", "These values don't count as results."]}, "run_times": {"this_calculation": ["r²SCAN single point, 2 runs (2 atoms): 1 s (5×5×5 k-mesh) and 2 s (8×8×8 k-mesh) on 4 vCPUs (Intel Xeon).", "r²SCAN single point with band energies, 2 runs (2 atoms, 5×5×5 k-mesh): 1 s (bands at 13 k-points) and 2 s (bands at 47 k-points) on 4 vCPUs (Intel Xeon).", "HSE06 single point with band energies (2 atoms, 6×6×6 k-mesh, bands at 1 k-point): 7 s on 16 vCPUs (Intel Xeon).", "r²SCAN+SOC single point with band energies (2 atoms, 5×5×5 k-mesh, with a search for the band edges over many further k-points): 10 s on 4 vCPUs (Intel Xeon).", "r²SCAN+SOC ground state and band symmetries (2 atoms, 6×6×6 k-mesh): 4 s on 16 vCPUs (Intel Xeon).", "r²SCAN+SOC single point with independent-particle optics (2 atoms, 7×7×7 k-mesh, 35×35×35 k-mesh for the optics, 26 empty bands): 1.9 min on 16 vCPUs (AMD EPYC).", "r²SCAN single point with independent-particle optics, 2 runs (2 atoms, 13 empty bands): 7 s (6×6×6 k-mesh) and 73 s (7×7×7 k-mesh, 35×35×35 k-mesh for the optics) on 4 vCPUs (Intel Xeon).", "Together these used 39 vCPU-minutes."]}}